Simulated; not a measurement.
{"formula": "ScSb", "space_group": "Fm-3m", "property": "Seebeck coefficient against doping and temperature", "of": {"carriers": "electrons"}, "method": {"name": "Boltzmann equation at a constant relaxation time, on r²SCAN's bands with spin–orbit coupling and without rVV10", "program": "The DFT code and BoltzTraP2 26.3.1", "known_error": "In our tests on six undoped semimetals at 300 K, it had the wrong sign in four, and missed the measured coefficients by 9 to 177 μV/K. In later tests with the DFT code on ScAs and WSi₂, whose bands overlap by over 1 eV, it had the right signs, and missed their small coefficients by up to 7 μV/K. Our only test on a doped crystal whose bands overlap by over 0.1 eV in r²SCAN was Cu₃SbSe₄, which is really a semiconductor, and there it missed measured coefficients by up to 340 μV/K."}, "notes": ["Each mass is that of one parabolic band with as many electrons and the same conductivity or Seebeck coefficient. Those are of the electrons alone, and count the undoped crystal's own among them.", "While one sign of carrier conducts, the coefficient depends on how the relaxation time changes with energy, and not on its length. The second set of values has scattering in proportion to the density of states, which in doped crystals missed measurements by more, nearly always falling short, and sometimes had the wrong sign. Among undoped semimetals it had the measured sign in CoSi, NbP, NbAs, TaAs and ScAs, but on r²SCAN's bands not in Fe₂VAl.", "Doping only moves the Fermi level in the static crystal's bands, which is crude at 10²¹ per cm³. Phonon drag and polarons are left out, and whether the crystal can be so doped or so heated isn't calculated."], "caution": "Some of these results are doubtful; see the notes after them.", "structure": {"cell": {"a": 5.859}, "sites": [["Sc", "4a", 0, 0, 0], ["Sb", "4b", 0.5, 0.5, 0.5]], "relaxed_in": "r²SCAN+rVV10", "starting_structure": "a measured one from the Crystallography Open Database"}, "values": {"net_doping_per_cm3": [1e+18, 1e+19, 1e+20, 1e+21], "seebeck_coefficient_microvolt_per_K": {"300 K": [-5, -5, -5, -7], "600 K": [-10, -10, -10, -14], "900 K": [-14, -14, -14, -20]}, "seebeck_coefficient_with_scattering_by_density_of_states_microvolt_per_K": {"300 K": [0, 0, 0, 1], "600 K": [0, 0, 0, 2], "900 K": [1, 1, 1, 3]}, "conductivity_over_relaxation_time_1e18_per_ohm_m_s": {"300 K": [140, 140, 140, 160], "600 K": [140, 140, 150, 160], "900 K": [150, 150, 150, 170]}, "undoped_seebeck_coefficient_microvolt_per_K": {"300 K": -5, "600 K": -10, "900 K": -14}, "undoped_seebeck_coefficient_with_scattering_by_density_of_states_microvolt_per_K": {"300 K": 0, "600 K": 0, "900 K": 1}, "undoped_conductivity_over_relaxation_time_1e18_per_ohm_m_s": {"300 K": 140, "600 K": 140, "900 K": 150}, "undoped_carriers_of_each_sign_per_cm3": {"300 K": 7.6e+20, "600 K": 7.8e+20, "900 K": 8.2e+20}, "fermi_level_above_the_conduction_band_bottom_eV": {"300 K": [0.43, 0.43, 0.44, 0.59], "600 K": [0.42, 0.43, 0.44, 0.59], "900 K": [0.42, 0.42, 0.44, 0.58]}, "conductivity_mass_in_electron_masses": {"300 K": [0.29, 0.29, 0.29, 0.35], "600 K": [0.29, 0.29, 0.3, 0.35], "900 K": [0.31, 0.31, 0.31, 0.36]}, "seebeck_mass_in_electron_masses": {"300 K": [0.65, 0.65, 0.66, 0.73], "600 K": [0.67, 0.67, 0.67, 0.74], "900 K": [0.68, 0.69, 0.69, 0.76]}, "highest_power_factor_over_relaxation_time_1e10_W_per_m_K2_s": {"300 K": 0.81, "600 K": 3.1, "900 K": 6.7}, "doping_at_that_power_factor_per_cm3": {"300 K": 1e+21, "600 K": 1e+21, "900 K": 1e+21}, "seebeck_coefficient_at_that_power_factor_microvolt_per_K": {"300 K": -7, "600 K": -14, "900 K": -20}, "overlap_of_these_bands_eV": 1.28}, "ground_state": {"method": "r²SCAN+rVV10", "program": "dft", "energy_above_hull_meV_per_atom": 0, "magnetic_order": "none"}, "notes_on_the_results": {"notes": ["The undoped crystal's own electrons and holes change the coefficient by 10 μV/K or more up to 10²¹ per cm³ at 300 K, up to 10²¹ at 600 K and up to 10²¹ at 900 K, and the second set's often at heavier doping and lower temperature too. Those values hang on the overlap, and on giving electrons and holes the same relaxation time. r²SCAN can close a real gap. HSE06 gives these bands no gap.", "The bands have an overlap of 1.28 eV, against an overlap of 1.28 eV without spin–orbit coupling. A narrow gap or an overlap can change much with the method, and these results with it.", "Within 0.3 eV of their bottom, the conduction bands have minima at X (3 valleys). Valleys with a barrier of under 15 meV between them count as one.", "BoltzTraP2 interpolated the bands from 616 k-points that symmetry leaves distinct, and misses further points in and around the overlap by about 1 meV.", "If the real crystal has a gap, even HSE06 may leave it too narrow or closed, since the structure was relaxed without one, which can move the bonds that set it.", "The undoped values hang on the overlap, and the coefficient above all on the assumption that electrons and holes have the same relaxation time. At 900 K the two sets disagree even in its sign, so the bands alone don't settle it.", "The highest power factor is sought among the dopings of 10¹⁷ to 10²¹ per cm³ that give the coefficient the carriers' own sign, and leave the Fermi level within 0.5 eV of the overlap. At 300, 600 and 900 K it is still rising at one of those limits. At 300, 600 and 900 K its coefficient is under 100 μV/K in size, so the carriers' own conduction of heat would leave a poor thermoelectric."]}, "run_times": {"this_property": ["r²SCAN single point, 2 runs (2 atoms): 5 s (6×6×6 k-mesh) and 6 s (16×16×16 k-mesh) on 4 vCPUs (AMD EPYC).", "r²SCAN single point with band energies (2 atoms, 1,024 k-points, bands at 145 k-points): 5 s on 4 vCPUs (AMD EPYC).", "r²SCAN+SOC single point with band energies, 4 runs (2 atoms, 1,024 k-points): from 8 s (bands at 35 k-points) to 17 s (bands at 241 k-points) on 4 vCPUs (AMD EPYC), summing to 52 s.", "BoltzTraP2, band interpolation and Boltzmann transport (2 atoms, 8 bands, 616 irreducible k-points): 42 s on 4 vCPUs (AMD EPYC).", "BoltzTraP2, band interpolation and search for valleys (2 atoms, 8 bands, 616 irreducible k-points): 53 s on 4 vCPUs (AMD EPYC).", "Together these used 11 vCPU-minutes."]}}